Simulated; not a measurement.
{"formula": "CdIn4Sb4Se", "space_group": "R3m", "property": "lattice thermal conductivity", "of": {"temperature_K": 300}, "method": {"name": "the phonons' Boltzmann equation with three-phonon, four-phonon and isotope scattering but none by electrons, and wave-like tunnelling between branches, on forces from r²SCAN+rVV10", "program": "The DFT code, phono3py 4.13 and FourPhonon 1.3, with our own scripts for the force constants", "known_error": "In our test of r²SCAN near 300 K on 44 crystals that are bonded in three dimensions, it lay typically 13% above single crystals' measured values and 50% above polycrystals', and one in ten was off by a factor of 2. None of those was a metal or a magnet, or held hydrogen."}, "notes": ["The crystal is taken as perfectly ordered, and any mixing of its elements on one kind of site, as in a solid solution, would usually lower the conductivity, and greatly if their masses differ widely.", "The conductivity is a mean over directions, for the perfect lattice as it is at 0 K, whether or not that survives to this temperature.", "The force constants were fitted to the forces in 142 randomly displaced supercells, without the long-range forces of Born charges, which need a gap.", "The strongest bonds set the cubic forces' share, which says little of a loosely held atom.", "The carriers' medians are weighted by the heat that each mode carries, and that of the free path needn't be the product of the other two. These medians follow whichever modes still carry the heat, so more scattering can raise them.", "Branches are counted from the lowest at each wavevector.", "The phonons' mesh has 867 wavevectors, and a listed mode's share of the heat is that of all its equivalent wavevectors together. The modes nearest Γ also stand for the longer waves that the mesh misses, so their shares, and those of the lowest frequencies, depend on the mesh. The four-phonon rates are sampled at random, so the lifetime and share of a mode that is scattered mostly that way can be far off.", "Tunnelling between branches is in the conductivity, and is left out of the shares of the heat and of the medians.", "The grains' walls are taken to scatter every phonon. The values by axis within one grain have the bulk crystal's tunnelling.", "An element's sites are numbered in the order in which the structure lists them.", "The heat capacity and the diffusivity too are the vibrations' alone.", "The supercells' electrons are smeared by 0.2 eV, which weakens any anomaly that comes from the Fermi surface.", "Wavevectors q are in the reciprocal axes of the conventional cell.", "The values leave out spin–orbit coupling."], "caution": "The crystal's structure or ground state is in some doubt; see the notes after the results.", "structure": {"cell": {"a": 4.57, "c": 55.59}, "sites": [["Cd", "3a", 0, 0, 0], ["In", "3a", 0, 0, 0.1983], ["In", "3a", 0, 0, 0.3957], ["In", "3a", 0, 0, 0.5997], ["In", "3a", 0, 0, 0.7968], ["Sb", "3a", 0, 0, 0.1473], ["Sb", "3a", 0, 0, 0.5487], ["Sb", "3a", 0, 0, 0.7458], ["Sb", "3a", 0, 0, 0.9501], ["Se", "3a", 0, 0, 0.3484]], "relaxed_in": "r²SCAN+rVV10", "starting_structure": "a calculated one, made by putting other elements into a structure from the Materials Project or the Crystallography Open Database and relaxing it with the learned potential PET-OMat"}, "values": {"conductivity_W_per_m_K": 6.6, "conductivity_by_axis_W_per_m_K": {"a": 6.8, "b": 6.8, "c": 6.0}, "isotopically_pure_conductivity_W_per_m_K": 6.6, "conductivity_in_100_nm_grains_W_per_m_K": 2.9, "conductivity_by_axis_within_one_100_nm_grain_W_per_m_K": {"a": 3.3, "b": 3.3, "c": 2.2}, "frequency_below_which_heat_is_carried_in_100_nm_grains_cm-1": {"50%": 41, "90%": 97}, "percent_of_heat_by_the_lowest_three_branches_in_100_nm_grains": 35, "lattice_thermal_diffusivity_mm2_per_s": 5.5, "isochoric_heat_capacity_MJ_per_m3_K": 1.2, "heat_carriers": {"median_free_path_nm": 160, "median_speed_km_per_s": 1.8, "median_lifetime_ps": 89, "percent_of_heat_capacity_that_carries_half_the_heat": 0.88}, "frequency_below_which_heat_is_carried_cm-1": {"50%": 27, "90%": 61}, "percent_of_heat_by_frequency_cm-1": {"0 to 10": 7, "10 to 20": 28, "20 to 30": 22, "30 to 40": 14, "40 to 50": 12, "50 to 60": 7, "60 to 70": 3, "70 to 80": 1, "80 to 90": 1, "90 to 100": 1, "over 100": 4}, "percent_of_heat_by_branch": {"1": 20, "2": 20, "3": 14, "4": 4, "5": 11, "6": 2, "7 to 30": 29}, "modes_that_carry_the_most_heat": [{"branch": 3, "at": "q = (1/17, 0, 0)", "equivalent_wavevectors": 6, "frequency_cm-1": 19, "speed_km_per_s": 3.7, "lifetime_ps": 270, "percent_of_heat": 8.0}, {"branch": 5, "at": "q = (0, 0, 1)", "equivalent_wavevectors": 2, "frequency_cm-1": 23, "speed_km_per_s": 3.8, "lifetime_ps": 250, "percent_of_heat": 3.7}, {"branch": 2, "at": "q = (1/17, 0, 0)", "equivalent_wavevectors": 6, "frequency_cm-1": 9, "speed_km_per_s": 1.9, "lifetime_ps": 430, "percent_of_heat": 3.4}, {"branch": 1, "at": "q = (1/17, 0, 0)", "equivalent_wavevectors": 6, "frequency_cm-1": 8, "speed_km_per_s": 1.8, "lifetime_ps": 520, "percent_of_heat": 3.3}, {"branch": 5, "at": "q = (0, 1/17, 1)", "equivalent_wavevectors": 6, "frequency_cm-1": 29, "speed_km_per_s": 3.4, "lifetime_ps": 100, "percent_of_heat": 2.7}, {"branch": 1, "at": "q = (1/17, 1/17, 1)", "equivalent_wavevectors": 12, "frequency_cm-1": 19, "speed_km_per_s": 2.0, "lifetime_ps": 160, "percent_of_heat": 2.2}, {"branch": 2, "at": "q = (0, 1/17, 1)", "equivalent_wavevectors": 6, "frequency_cm-1": 16, "speed_km_per_s": 2.0, "lifetime_ps": 230, "percent_of_heat": 2.1}, {"branch": 1, "at": "q = (1/17, 0, 1)", "equivalent_wavevectors": 6, "frequency_cm-1": 15, "speed_km_per_s": 2.0, "lifetime_ps": 220, "percent_of_heat": 1.9}], "heat_capacity_weighted_anharmonic_linewidth_percent_of_frequency": 1.7, "cubic_forces_at_classical_thermal_displacements_percent_of_harmonic": 20, "four_phonon_percent_of_heat_carrying_phonons_scattering": 23, "tunnelling_percent_of_conductivity": 2}, "ground_state": {"method": "r²SCAN+rVV10", "program": "dft", "energy_above_hull_meV_per_atom": 18, "magnetic_order": "none"}, "notes_on_the_results": {"notes": ["In r²SCAN+rVV10 the crystal has no gap, or one of under 0.1 eV. Heat that electrons carry, which is most of a good metal's, is left out, and so is their scattering of phonons. In our test, InAs, InSb and black phosphorus, whose calculated gaps are under 0.1 eV, came within 13% of their measured conductivities. Cu, TiC and θ-TaN came within 15% of the lattice's part in published calculations that have that scattering, but W was 4 times as high. Al was about 2 to 3.5 times as high as published even without it. TiN, HfN, TaC and NbC, which were checked for their high values, were 4 to 9 times as high as published lattice parts.", "The conductivity would be 35% higher without four-phonon scattering, and 1% lower in the relaxation-time approximation.", "Our own correction for the longest sound waves, which phono3py's mesh samples poorly, gives 13% of the conductivity.", "Tunnelling isn't calculated again for the mean values without four-phonon scattering, with one isotope of each element and in grains, but is held at 0.11 W/(m K).", "By the fitted force constants, the lowest optical mode at Γ is 24 cm⁻¹, moving the atoms mostly perpendicular to c, with 47% of its kinetic energy on In (18% on In2 and 17% on In3) and 46% on Sb (18% on Sb3 and 16% on Sb4); and the lowest mode of the waves that double the cell, at q = (0, 0, 3/2), is 14 cm⁻¹, moving the atoms mostly perpendicular to c, with 51% of its kinetic energy on Sb (17% on Sb1 and 17% on Sb2) and 49% on In (16% on In4 and 16% on In1). Under 40 cm⁻¹ the fit can be off by tens of cm⁻¹, and can hide a weak instability.", "A separate calculation of its harmonic spectrum, by frozen waves, found no imaginary mode at its own wavevectors.", "The remaining notes are on the crystal's structure and ground state.", "In r²SCAN+rVV10, a gap as narrow as this crystal's is often half the real one, or less."]}, "run_times": {"this_property": ["Drawing of randomly displaced supercells: 1 s on 4 vCPUs (AMD EPYC).", "r²SCAN+rVV10 single point, 146 runs: from 19 s (30 atoms, 24 k-points) to 2.4 min (50 atoms, 24 k-points) on 16 vCPUs (AMD EPYC), summing to 2.0 h.", "phono3py and FourPhonon, phonon Boltzmann transport with three-phonon scattering and randomly sampled four-phonon processes, after a fit of force constants to given forces (10 atoms, 867 three-phonon q-points): 2.6 min on 16 vCPUs (Intel Xeon).", "Together these used 32 vCPU-hours."]}}